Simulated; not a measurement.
{"formula": "LiNbO3", "space_group": "R3c", "property": "a dopant's or impurity's charge states, levels and formation energy", "of": {"defect": "interstitial As"}, "series": ["Guests between the atoms in LiNbO3 (R3c)", "As between the atoms in different crystals"], "results": {"r²SCAN": {"method": {"name": "r²SCAN supercell at one k-point, searched from several starting structures in PBEsol, with more supplied afterwards, corrected for its size, and set against HSE06's band edges, with the energies of the states that are stable or nearly so from a larger supercell of 190 atoms", "program": "VASP 6.6.1 for the supercells and the alignment of the band edges, and our DFT code for the host's permittivities, gap in HSE06 and competing phases, with our own scripts for the search, the relaxations and the size correction", "known_error": "As it's run here, against 10 measured levels of interstitials (all in Si or Ge), this method was 0.08 eV off on average, or 7% of the gap (18% at worst), where guessing mid-gap is 27% off. Any that it didn't find in the gap (2) count as at its edge. That passed our mark. The tests of the method as it's run here weren't blind: the calculation, and our rules for which values count, were refined after results on those cases had been seen, though nothing was fitted to them. Formation energies were checked only for 8 interstitial 3d metals in Si, and were 0.43 eV (16%) from measured ones on average, and mostly too low.", "formation_energies": "They are VASP's, all raised by 0.01 eV, which is our DFT code's difference from it on single points at a charge of +5, each with its own elements. That is because VASP's PAW files here are lighter. At a charge of +3 the shifted energy still lies about 0.16 eV above our DFT code's."}, "values": {"host_band_gap_in_HSE06_eV": 5.03, "stable_charges": [5, 3, -1, -3], "further_charges_may_be_stable": true, "transition_levels": [{"charges": "+5/+3", "above_valence_band_eV": 3.08, "below_conduction_band_eV": 1.95}, {"charges": "+3/-1", "above_valence_band_eV": 4.16, "below_conduction_band_eV": 0.87}, {"charges": "-1/-3", "above_valence_band_eV": 4.35, "below_conduction_band_eV": 0.68}], "formation_energy_with_fermi_level_at_valence_band_top_eV": {"+5": -13.14, "+4": -9.45, "+3": -6.99, "+1": 2.01, "-1": 9.66, "-3": 18.36}, "formation_energy_with_fermi_level_in_mid_gap_eV": -0.57, "growth_for_these_energies": {"favours_the_defect": "most", "chemical_potentials_from_elements_at_0_K_eV": {"As": 0.0}, "in_equilibrium_with": ["elemental As"]}}, "bader_charges": {"method": "Bader's partition of r²SCAN's density in our DFT code, on VASP's structures and spins, in units of e. They are usually much smaller than formal charges.", "by_the_cell's_charge": {"+5": {"guest": 2.86, "nearest_neighbours": [{"element": "O", "count": 6, "mean_charge": -1.27, "in_the_perfect_crystal": -1.26}]}, "+3": {"guest": 1.84, "nearest_neighbours": [{"element": "O", "count": 5, "mean_charge": -1.26, "in_the_perfect_crystal": -1.26}]}, "−1": {"guest": -0.01, "nearest_neighbours": [{"element": "Li", "count": 1, "mean_charge": 0.89, "in_the_perfect_crystal": 0.91}, {"element": "Nb", "count": 1, "mean_charge": 2.6, "in_the_perfect_crystal": 2.87}, {"element": "O", "count": 2, "mean_charge": -1.25, "in_the_perfect_crystal": -1.26}]}, "−3": {"guest": -0.88, "nearest_neighbours": [{"element": "Li", "count": 2, "mean_charge": 0.88, "in_the_perfect_crystal": 0.91}, {"element": "Nb", "count": 4, "mean_charge": 2.65, "in_the_perfect_crystal": 2.87}, {"element": "O", "count": 4, "mean_charge": -1.26, "in_the_perfect_crystal": -1.26}]}}}, "second_code": {"method": "Our DFT code repeated the stable states in r²SCAN as single points on VASP's structures and spins, with its own PAW files and its own energies of the elements. It then searched each for a lower electronic state, with the spin free and the atoms held. The structures, the band edges, any change in a larger supercell and any hydrogen-like estimate are taken from the first calculation, so those aren't checked.", "levels_above_valence_band": {"(+5/+3)": {"VASP_eV": 3.08, "dft_eV": 3.0, "difference_as_percent_of_the_gap": -1.6}}, "formation_energy_from_the_elements_in_mid_gap": {"VASP_eV": -0.58, "dft_eV": -0.57, "difference_as_percent": 2.6}, "search_by_charge": {"+5": "It found no state more than 0.05 eV lower.", "+3": "It found no state more than 0.05 eV lower.", "−1": "It found no state more than 0.05 eV lower.", "−3": "It found no state more than 0.05 eV lower."}}}, "HSE06": {"method": {"name": "HSE06 supercell at one k-point, with the atoms relaxed from where r²SCAN left them after a search in PBEsol, and from the structures that were supplied afterwards, and corrected for its size, with r²SCAN's changes of energy in a larger supercell of 190 atoms", "program": "Our DFT code, after the semilocal runs in VASP 6.6.1, with our own scripts for the search, the relaxations and the size correction", "known_error": "As it's run here, against 9 measured levels of interstitials (all in Si or Ge), this method was 0.13 eV off on average, or 12% of the gap (28% at worst), where guessing mid-gap is 26% off. Any that it didn't find in the gap (2) count as at its edge. That missed our pass mark, since it lacked over a fifth of the levels. It gave no value for 1 more. The tests of the method as it's run here weren't blind: the calculation, and our rules for which values count, were refined after results on those cases had been seen, though nothing was fitted to them."}, "values": {"host_band_gap_eV": 5.13, "stable_charges": [5, 3, -1, -3], "further_charges_may_be_stable": true, "transition_levels": [{"charges": "+5/+3", "above_valence_band_eV": 2.98, "below_conduction_band_eV": 2.15}, {"charges": "+3/-1", "above_valence_band_eV": 4.3, "below_conduction_band_eV": 0.83}, {"charges": "-1/-3", "above_valence_band_eV": 4.65}]}}, "DD-RSH-CAM": {"method": {"name": "DD-RSH-CAM supercell at one k-point, with the atoms relaxed from where r²SCAN left them after a search in PBEsol, and from the structures that were supplied afterwards, and corrected for its size, with r²SCAN's changes of energy in a larger supercell of 190 atoms", "program": "Our DFT code, after the semilocal runs in VASP 6.6.1, with our own scripts for the search, the relaxations and the size correction", "known_error": "As it's run here, against 9 measured levels of interstitials (all in Si or Ge), this method was 0.23 eV off on average, or 20% of the gap (54% at worst), and mostly too high, where guessing mid-gap is 26% off. Any that it didn't find in the gap (2) count as at its edge. That missed our pass mark, since it lacked over a fifth of the levels. It gave no value for 1 more. The tests of the method as it's run here weren't blind: the calculation, and our rules for which values count, were refined after results on those cases had been seen, though nothing was fitted to them."}, "values": {"host_band_gap_eV": 6.19, "stable_charges": [5, 3, 2, -1, -3], "further_charges_may_be_stable": true, "transition_levels": [{"charges": "+5/+3", "above_valence_band_eV": 3.76, "below_conduction_band_eV": 2.44}, {"charges": "+3/+2", "above_valence_band_eV": 5.0, "below_conduction_band_eV": 1.2}, {"charges": "+2/-1", "above_valence_band_eV": 5.07, "below_conduction_band_eV": 1.13}, {"charges": "-1/-3", "above_valence_band_eV": 5.41, "below_conduction_band_eV": 0.78}], "capture_of_a_carrier": {"charge_before": 2, "captures": "hole", "zero_phonon_line_eV": 5.0, "relaxation_energy_eV": 0.78, "mean_phonon_energy_meV": 100, "huang_rhys_factor": 7.8, "classical_barrier_to_nonradiative_capture_eV": 5.69, "emission_peak_if_radiative_eV": 4.22, "emission_width_at_300_K_eV": 0.67}}}}, "formation_energy_from_the_elements_in_mid_gap": {"about": "The guest comes from its element at 0 K, and any atom that it replaces returns to its own, so no compound limits their chemical potentials. The Fermi level is in the middle of HSE06's gap, and each method has its own lowest charge there. The elements have r²SCAN's structures and magnetic orders in each method, but for weak moments and moves worth under 0.05 eV, and any change that r²SCAN found in a larger supercell is added in each, unless the notes on HSE06 say otherwise. Unless it's noted otherwise, the r²SCAN and rev-vdW-DF2 values are VASP's, shifted by our DFT code's difference from it on single points in r²SCAN. The HSE06 value comes from the same code and supercells as its levels, with no dispersion forces. The rev-vdW-DF2 value comes from single points in VASP on r²SCAN's structures and spins, at each charge within 0.5 eV of the lowest in r²SCAN. HSE06's and rev-vdW-DF2's formation energies haven't been checked against measurements.", "r²SCAN": {"program": "VASP, shifted towards our DFT code", "charge": 5, "energy_eV": -0.57}, "HSE06": {"program": "our DFT code", "charge": 5, "energy_eV": -0.6, "by_charge_with_fermi_level_at_valence_band_top_eV": {"+5": -13.43, "+3": -7.48, "−1": 9.71, "−3": 19.0}}, "rev-vdW-DF2": {"program": "VASP, shifted towards our DFT code", "charge": 5, "energy_eV": -0.16}, "agreement": {"on_the_sign": "they agree", "spread_eV": 0.44, "spread_as_percent_of_the_mean_size": 99}}, "explaining_quantities": {"about": "These are for the first supercell, and the charges that came out stable, except those whose energy is only an estimate. Each functional relaxes from the last one's structure, and stops once it's predicted to gain under 8 meV more (16 in r²SCAN, after its first step), so distances may be a few hundredths of an Å off its own minimum, or still the last one's. One k-point can split bonds that should be equal, by as much as 6% for a soft centre in a narrow gap, and so a splitting of that size doesn't show a real distortion. A guest's move off its site may be false too. Orbitals are Kohn–Sham ones at the supercell's one k-point, which misses the band edges, and count from that functional's own valence-band top with no correction for the cell's charge, so they aren't transition levels. The nearest atoms needn't all be bonded.", "host_band_edges_on_r²SCAN's_structure_with_the_mean_potentials_aligned": {"r²SCAN": {"valence_band_top_eV": 0.0, "conduction_band_bottom_eV": 3.94}, "HSE06": {"valence_band_top_eV": -0.71, "conduction_band_bottom_eV": 4.32}}, "host_static_permittivity_in_r²SCAN_principal_values": [24.3, 39.6, 39.6], "r²SCAN": {"moments_and_shares": "within VASP's atomic spheres", "by_charge": {"+5": {"nearest_atoms_Å": {"O": [1.82, 1.82, 1.82, 1.89, 1.9, 1.92]}, "largest_move_of_a_host_atom_Å": 3.04, "the_cell's_moment_μB": 0, "highest_filled_orbital": {"eV": -0.06, "percent_on_the_guest": 0}, "lowest_empty_orbital": {"eV": 3.56, "percent_on_the_guest": 0}}, "+3": {"nearest_atoms_Å": {"O": [1.93, 1.93, 1.94, 2.29, 2.31, 2.36]}, "largest_move_of_a_host_atom_Å": 3.09, "the_cell's_moment_μB": 0, "highest_filled_orbital": {"eV": 1.31, "percent_on_the_guest": 24}, "lowest_empty_orbital": {"eV": 3.57, "percent_on_the_guest": 0}}, "-1": {"nearest_atoms_Å": {"O": [2.05, 2.06], "Li": [2.36], "Nb": [2.48]}, "largest_move_of_a_host_atom_Å": 1.15, "the_cell's_moment_μB": 0, "highest_filled_orbital": {"eV": 2.21, "percent_on_the_guest": 31}, "lowest_empty_orbital": {"eV": 3.77, "percent_on_the_guest": 1}}, "-3": {"nearest_atoms_Å": {"Li": [2.27, 2.6], "Nb": [2.49, 2.61, 2.65, 2.67], "O": [2.52, 2.65, 2.66, 2.67]}, "largest_move_of_a_host_atom_Å": 1.42, "the_cell's_moment_μB": 0, "highest_filled_orbital": {"eV": 2.28, "percent_on_the_guest": 31}, "lowest_empty_orbital": {"eV": 3.74, "percent_on_the_guest": 0}}}}, "HSE06": {"moments_and_shares": "Hirshfeld's and Voronoi's, in our DFT code", "by_charge": {"+5": {"nearest_atoms_Å": {"O": [1.82, 1.82, 1.82, 1.88, 1.89, 1.91]}, "largest_move_of_a_host_atom_Å": 3.05, "the_cell's_moment_μB": 0, "highest_filled_orbital": {"eV": -0.06, "percent_on_the_guest": 0}, "lowest_empty_orbital": {"eV": 4.84, "percent_on_the_guest": 0}}, "+3": {"nearest_atoms_Å": {"O": [1.85, 1.88, 1.88, 2.4]}, "largest_move_of_a_host_atom_Å": 3.14, "the_cell's_moment_μB": 0, "highest_filled_orbital": {"eV": 1.39, "percent_on_the_guest": 27}, "lowest_empty_orbital": {"eV": 4.82, "percent_on_the_guest": 0}}, "-1": {"nearest_atoms_Å": {"O": [1.92, 2.24], "Li": [2.31], "Nb": [2.45]}, "largest_move_of_a_host_atom_Å": 1.14, "the_cell's_moment_μB": 0, "highest_filled_orbital": {"eV": 2.78, "percent_on_the_guest": 38}, "lowest_empty_orbital": {"eV": 5.1, "percent_on_the_guest": 0}}, "-3": {"nearest_atoms_Å": {"Li": [2.26, 2.6], "Nb": [2.48, 2.6, 2.65, 2.67], "O": [2.51, 2.63, 2.65, 2.71]}, "largest_move_of_a_host_atom_Å": 1.36, "the_cell's_moment_μB": 0, "highest_filled_orbital": {"eV": 2.72, "percent_on_the_guest": 37}, "lowest_empty_orbital": {"eV": 5.02, "percent_on_the_guest": 0}}}}, "DD-RSH-CAM": {"moments_and_shares": "Hirshfeld's and Voronoi's, in our DFT code", "by_charge": {"+5": {"nearest_atoms_Å": {"O": [1.8, 1.81, 1.81, 1.87, 1.88, 1.89]}, "largest_move_of_a_host_atom_Å": 3.05, "the_cell's_moment_μB": 0, "highest_filled_orbital": {"eV": -0.04, "percent_on_the_guest": 0}, "lowest_empty_orbital": {"eV": 5.92, "percent_on_the_guest": 0}}, "+3": {"nearest_atoms_Å": {"O": [1.81, 1.85, 1.85, 2.46]}, "largest_move_of_a_host_atom_Å": 3.16, "the_cell's_moment_μB": 0, "highest_filled_orbital": {"eV": 1.64, "percent_on_the_guest": 32}, "lowest_empty_orbital": {"eV": 5.88, "percent_on_the_guest": 0}}, "+2": {"nearest_atoms_Å": {"O": [1.81, 1.83, 1.85, 2.45]}, "largest_move_of_a_host_atom_Å": 3.14, "the_cell's_moment_μB": 1, "moment_on_the_guest_μB": 0.0, "highest_filled_orbital": {"eV": 3.94, "percent_on_the_guest": 0}, "lowest_empty_orbital": {"eV": 6.08, "percent_on_the_guest": 0}}, "-1": {"nearest_atoms_Å": {"O": [1.88, 2.26], "Li": [2.34], "Nb": [2.43]}, "largest_move_of_a_host_atom_Å": 1.11, "the_cell's_moment_μB": 0, "highest_filled_orbital": {"eV": 3.12, "percent_on_the_guest": 40}, "lowest_empty_orbital": {"eV": 6.14, "percent_on_the_guest": 0}}, "-3": {"nearest_atoms_Å": {"Li": [2.3, 2.63], "O": [2.47, 2.62, 2.67, 2.75, 2.86], "Nb": [2.47, 2.61, 2.64, 2.71]}, "largest_move_of_a_host_atom_Å": 1.31, "the_cell's_moment_μB": 0, "highest_filled_orbital": {"eV": 3.06, "percent_on_the_guest": 39}, "lowest_empty_orbital": {"eV": 6.06, "percent_on_the_guest": 0}}}}}, "structure": {"host": {"relaxed_in": "r²SCAN", "relaxed_by": "our DFT code", "cell": {"a": 5.138, "c": 13.884}, "sites": [["Li", "6a", 0, 0, 0], ["Nb", "6a", 0, 0, 0.2181], ["O", "18b", 0.0448, 0.3435, 0.2812]], "starting_structure": "a measured one from the Crystallography Open Database"}, "defect_in_r²SCAN": {"supercell_vectors_Å": [[-5.138, -8.899, 0.0], [-10.275, 0.0, 0.0], [-5.138, -2.966, -9.256]], "the_16_nearest_atoms_from_the_guest_by_charge_Å": {"+5": [["O", 0.79, -1.4, -0.85], ["O", 0.79, 1.42, -0.84], ["O", -1.62, -0.02, -0.84], ["O", 1.42, 0.11, 1.24], ["O", -0.63, -1.3, 1.24], ["O", -0.82, 1.22, 1.24], ["Nb", -0.01, 0.01, 2.97], ["Li", -0.06, 2.96, 0.48], ["Nb", 2.66, 1.6, 0.48], ["Nb", 0.03, -3.12, 0.51], ["Nb", -2.75, 1.49, 0.46], ["O", -1.65, 2.73, -0.92], ["O", 3.21, 0.07, -0.89], ["O", -1.55, -2.87, -0.9], ["Nb", 2.64, -1.46, -1.83], ["Nb", -2.57, -1.61, -1.84]], "+3": [["O", 1.78, -0.01, -0.75], ["O", 0.69, 1.2, 1.35], ["O", 0.49, -1.34, 1.31], ["O", -1.74, 0.17, 1.48], ["O", -1.16, -1.82, -0.84], ["O", -1.3, 1.8, -0.81], ["Li", 2.41, -1.52, 0.57], ["Nb", -0.22, 0.01, 3.01], ["Nb", 2.57, 1.55, 0.58], ["Nb", -0.28, -3.12, 0.55], ["O", 1.4, -2.77, -0.8], ["O", 1.47, 2.76, -0.77], ["Nb", -2.81, 1.57, 0.64], ["O", 0.47, 1.55, -3.08], ["Nb", -0.19, 3.06, -1.69], ["O", 0.78, -1.35, -3.13]], "-1": [["O", -0.8, -0.95, -1.62], ["O", 0.38, 1.37, 1.49], ["Li", 1.25, -0.97, 1.76], ["Nb", 1.01, 2.25, -0.22], ["Nb", -1.52, 0.6, 1.99], ["Li", -1.62, 0.8, -2.01], ["O", -0.01, -2.68, 0.69], ["Nb", 1.1, -0.71, -2.44], ["O", 1.87, 0.91, -1.84], ["O", -2.46, -0.99, 0.85], ["Nb", -1.72, -2.4, -0.16], ["O", -0.53, 2.39, -1.71], ["O", 2.89, -0.78, 0.74], ["O", -0.54, -0.71, 3.03], ["O", -2.45, 1.99, 0.73], ["O", 1.95, -2.17, -1.57]], "-3": [["Li", 1.17, -0.93, 1.7], ["Nb", 0.74, 2.35, -0.33], ["O", -0.2, 2.06, 1.44], ["Li", -1.85, 0.9, -1.6], ["Nb", 0.66, -0.57, -2.46], ["Nb", -1.69, 0.78, 1.88], ["O", -0.17, -2.57, 0.63], ["O", -1.28, -1.0, -2.11], ["Nb", -1.77, -1.97, -0.37], ["O", 1.55, 1.09, -1.88], ["O", 2.71, -0.64, 0.62], ["O", -2.71, -0.71, 0.71], ["O", -0.81, -0.6, 2.93], ["O", 1.68, -2.02, -1.7], ["O", -0.85, 2.53, -1.74], ["O", 2.47, 2.13, 0.57]]}}}, "notes": {"on all the methods": ["Charges from +5 to −3 were calculated, in a supercell of 80 atoms whose images lie 10.3 Å apart. There, at one mean-value k-point, away from Γ, VASP relaxed 111 defect structures with PBEsol, and then, with r²SCAN, the best at each charge that the defect held. A relaxation stops, often at its first step in the second functional, once it is predicted to gain under 4 meV more in the first or 8 meV in the second (16 after its first step), and that gain is counted. One that runs out of steps may have up to 50 meV left. The size correction (after Kumagai and Oba) uses a static permittivity of 24 to 40 by axis. Of the structures in PBEsol, 48 began from random places, at charges of +5, +3, +2 and −1, and three of these came to no usable end. Where PBEsol left other forms near the best there, the lowest few were relaxed in r²SCAN too. Last, ten in PBEsol began from the best structure of a nearby charge, which led to a lower state at a charge of +1. That stage, with its finds carried to nearby charges, lowered the first supercell's own state by 0.06 eV at +3, 0.14 eV at +2, 0.07 eV at +1 and 0.35 eV at −1. After all that, two more structures were supplied, since other runs of ours suggested a lower state or a further stable charge. At −2 and −3 there were two that we had reached by relaxations, at this charge or others, from a starting structure with the guest in a host atom's place and that atom beside it. Each was relaxed in r²SCAN in the first supercell and, if it was sound there, in the larger one, which decides. At −3 it gave the only state that the defect holds by itself in r²SCAN. At −2 it gave no clearly lower state that is counted in r²SCAN. Each form that we had reached so was also tried in PBEsol at any nearby charge where it seemed promising, and only the best were supplied.", "But for what was supplied, only its likeliest places and some random ones were calculated, so a lower one may have been missed.", "A guest that takes a host atom's site, and leaves that atom between the others, can count as this defect too, but the search often misses such forms. The values aren't compared with those of the two as separate defects, which may cost less.", "Only the nearest neighbours are listed, so longer bonds may be left out.", "Every value leaves out spin–orbit coupling, which in r²SCAN narrows the host's gap by 0.04 eV (1%).", "The host was relaxed with its symmetry kept. On a coarser k-mesh that both codes took, VASP's gap with the supercell's PAW files differs from our DFT code's in HSE06 by −0.108 eV (−2.2%), and in DD-RSH-CAM by −0.125 eV (−2.1%). The conduction-band bottom is set by our DFT code's gap, so depths below it from VASP's cells would change by as much against VASP's own.", "DD-RSH-CAM's share of exact exchange comes from the electronic permittivity in r²SCAN, and wasn't made self-consistent. Fitted to the screening in the random-phase approximation on r²SCAN's bands, its inverse range is 1.40 Å⁻¹.", "The search can still miss a lower structure. In 91 settled defects of a random sample, twelve further random starting structures at each charge that they held lowered the least energy at some Fermi level by over 0.1 eV in 11, in r²SCAN's first supercell. The median of those falls was 0.4 eV (17% of the gap), and the largest 1.9 eV. Counting unstable charges too, 27 of 424 states fell by over 0.1 eV. This record's values include no such further random structures.", "At a charge of +3, +2, +1 and −1, the search's last stage replaced its earlier state, for a gain of under 0.5 eV. That earlier state could still be the lower in a larger supercell or a hybrid.", "To scale any error here, 0.1 eV is 2% of this crystal's gap in HSE06. The tests and other runs of ours that the methods' notes cite mostly used earlier builds of the programs."], "on r²SCAN": ["Aligned by the mean electrostatic potential, HSE06's valence-band top lies 0.71 eV below r²SCAN's, and its conduction-band bottom 0.38 eV above r²SCAN's, whose gap is 3.94 eV with the supercell's settings. Unless it is said below, a deep level stays put while those edges move, so its depth changes by that edge's shift.", "With r²SCAN, VASP also relaxed the states that are stable or nearly so in a larger supercell, of 190 atoms whose images lie 13.7 Å apart, and corrected them likewise. That changed their energies by +0.09 eV at +5, +0.11 eV at +4, +0.04 eV at +3, +0.18 eV at +2, +0.04 eV at +2 with the electron trapped, −0.09 eV at +1, −0.16 eV at −1 and −0.07 eV at −3. The results include those changes, while the structures are the first cell's. Any other charge takes the change of the nearest one that was repeated without a trapped carrier. Counting from the valence-band top, the first cell alone gave (+5/+3) at 3.10 eV; (+3/+2) at 4.17 eV; (+2/−1) unsettled at 4.23 eV; (−1/−3) unsettled at 4.31 eV.", "The level (+5/+3) takes more than one electron at once (negative U), and there the charge +4 lies 0.62 eV higher. The level (+3/−1) is where those two charges cross, but the charge 0 may be stable between them, since its electron might trap itself in so polar a crystal, and no distortion that would trap it was calculated. The charge of −1 may not be stable at all, since the state at a charge of 0 may lie lower. The level (−1/−3) is where those two charges cross, but the charge −2 may be stable between them, since its hole might trap itself in so polar a crystal, and no distortion that would trap it was calculated. The charge of −1 may not be stable at all, since the state at a charge of −2 may lie lower.", "At a charge of −3, it has 2 Li at 2.27 to 2.60 Å, 4 Nb at 2.49 to 2.67 Å and 4 O at 2.52 to 2.67 Å, and one O atom has moved 1.4 Å away from it. At a charge of −1, it has 2 O at 2.05 Å, 1 Li at 2.36 Å and 1 Nb at 2.48 Å, and one Li atom has moved 1.1 Å away from it. At a charge of +3, it has 5 O at 1.93 to 2.31 Å, and one Li atom has moved 3.1 Å away from it. At a charge of +5, it has 6 O at 1.82 to 1.92 Å, and one Li atom has moved 3.0 Å away from it.", "At a charge of +1 it or the atoms near it can rearrange, but the best such structure that was found misses being stable by 0.67 eV where it comes nearest: it has 2 O at 1.85 to 1.88 Å and 1 Li at 2.24 Å.", "The following capture's numbers are only for information, and aren't settled, since one of its two states is never stable. At a charge of +2 the defect can capture a hole from the valence-band top, which frees 4.17 eV. The atoms then move, by 1.3 amu^½ Å in mass-weighted distance, and give 0.74 eV to phonons, so the emission peaks at 3.43 eV. That relaxation includes its change of +0.09 eV from the first supercell to the larger one in r²SCAN. Of the first supercell's 0.65 eV, 0.29 eV is the correction for the cell's size, mostly for the ions' polarisation beyond it. The motion and its forces are only those within the cell. By the forces that set off that motion, the phonons' mean energy is 86 meV, and so the Huang–Rhys factor is 8.7. That makes the band 0.59 eV wide at half its height in the cold, and 0.62 eV at 300 K. The two states' parabolas cross 3.9 eV up, which is the classical barrier to capture without light. Any error in HSE06's gap passes into these energies. This capture is at the level (+3/+2), 4.17 eV above the valence-band top and 0.86 eV below the conduction-band bottom. That isn't among the levels above, since the state at a charge of +2 misses being stable by 0.01 eV where it comes nearest. In that state the electron traps itself. 60% of its orbital is on one Nb, with 11% on another Nb nearby. The first Nb's 6 bonds to O, of 1.86 to 2.20 Å, lengthen by between 0.01 and 0.10 Å.", "At a charge of +5 the correction for the cell's size is 2.0 eV. It takes the charge as a point, and hasn't been tested here at so high a charge, so what rests on that state is less sure than usual.", "These further numbers aren't settled. A state at a charge of 0 isn't counted, since this method can't put a further, loosely held electron on the same footing as the trapped first one. If it is counted, then by r²SCAN's own states, at +5, +4, +3, +2, +1, 0, −1 and −3, without the trapped one, (+3/−1) lies 0.87 eV below the conduction-band bottom, and the metastable (+1/0) lies 0.47 eV below the conduction-band bottom. A carrier in a wide orbital is counted from its band edge there, and moves with it from r²SCAN to HSE06. The energy of so spread an electron depends on the cell. At its one k-point, the perfect crystal's lowest empty level lies 0.00 eV above the conduction-band bottom. With a calculated band mass of 2.1 free-electron masses, a hydrogen-like model would bind the hole at a charge of −2 by roughly 0.23 eV, though it doesn't hold for so tight an orbit.", "With the Fermi level at the valence-band top, the formation energy is −2.82 eV at a charge of +2. By these runs that charge is never stable.", "With the Fermi level less than 2.63 eV above the valence-band top its energy is below zero, so it would form until it had pushed the Fermi level back.", "The size correction reaches 2.0 eV in the first supercell, so the energy at a charge of +5 is less sure. In such a compound of Nb, HSE06's gap may be too wide as well as too narrow, and the levels' depths err with it. The edges' error also passes into the formation energies of charged states, and of those with a shallow or localised carrier.", "The chemical potentials rest on energies at 0 K in r²SCAN, by our DFT code, of the elements, the host and any competing phases, each relaxed within its symmetry and searched for lower magnetic states in small cells. Those phases were picked from lists of known and predicted crystals by earlier calculations and learned potentials' estimates, so one may have been missed. Unmeasured cells that seem to be only the host with a little of the guest weren't counted.", "At a charge of +5 and +3 it has in effect taken one Li's site in the first supercell, so the atom without a site is the host's."], "on HSE06": ["Our DFT code then relaxed the perfect cell and ten of the defect's structures in HSE06, on the same lattice. The perfect cell's atoms moved by up to 0.06 Å, which gained 0.96 eV, and the defect's structures were given the same moves beforehand. The valence-band top and the gap of 5.13 eV are HSE06's by our DFT code for the crystal's own cell, whose atoms were relaxed likewise, but on a k-mesh and with its symmetry kept. That widened the gap by 0.10 eV.", "At each structure's end our DFT code searched for a lower electronic state, with the net spin free. The atoms were held in that search, so it can miss a state that is lower only once they have moved. For the states that count it found none more than 0.03 eV lower.", "Last, this hybrid relaxed the defect straight from each supplied structure. At −2 and −3 that gave the state that counts, whose gain on relaxing is from there.", "With r²SCAN, VASP also relaxed the states that are stable or nearly so in a larger supercell, of 190 atoms whose images lie 13.7 Å apart, and corrected them likewise. That changed their energies by +0.09 eV at +5, +0.11 eV at +4, +0.04 eV at +3, +0.04 eV at +2, −0.09 eV at +1, −0.16 eV at −1 and −0.07 eV at −3. HSE06 wasn't run in that cell, and its energies at those charges are given the same changes. Any other charge takes the change of the nearest one that was repeated without a trapped carrier. Where its own electron is spread and not trapped, that state takes the change of the one without it. But the hybrid's state takes −0.09 eV at −2 instead, which is r²SCAN's change for another of its structures or spins.", "As the Fermi level rises through the gap, the defect's charge goes from +5 to +3, then −1, then −3. (+5/+3) lies 2.98 eV above the valence-band top and 2.15 eV below the conduction-band bottom. It takes more than one electron at once (negative U), and there the charge +4 lies 0.91 eV higher. (+3/−1) lies 4.30 eV above the valence-band top and 0.83 eV below the conduction-band bottom. It takes more than one electron at once (negative U), and there the charge +2 lies 0.01 eV higher, +1 lies 0.65 eV higher and 0 lies 0.71 eV higher. (−1/−3) lies 4.65 eV above the valence-band top and 0.48 eV below the conduction-band bottom. It takes more than one electron at once (negative U), and there the charge −2 lies 0.11 eV higher.", "Counting from the valence-band top, the study from r²SCAN's energies, in HSE06's gap of 5.03 eV on r²SCAN's structure, has (+5/+3) at 3.08 eV; (+3/−1) unsettled at 4.16 eV; (−1/−3) unsettled at 4.35 eV.", "At a charge of −3, it has 2 Li at 2.26 to 2.60 Å, 4 Nb at 2.48 to 2.67 Å and 4 O at 2.51 to 2.71 Å, and one O atom has moved 1.4 Å away from it. At a charge of −1, it has 2 O at 1.92 to 2.24 Å and 1 Li at 2.31 Å, and one O atom has moved 1.1 Å away from it. At a charge of +3, it has 3 O at 1.85 to 1.88 Å, and one Li atom has moved 3.1 Å away from it. At a charge of +5, it has 6 O at 1.82 to 1.91 Å, and one Li atom has moved 3.0 Å away from it.", "At a charge of +1 it can rearrange, but the best such structure that was found misses being stable by 0.65 eV where it comes nearest: it has 2 O at 1.81 to 1.85 Å, and one Li atom has moved 0.8 Å away from it.", "The defect's own relaxation in HSE06 gained 0.13 eV at +5, 0.08 eV at +4, 0.15 eV at +3, 0.15 eV at +2, 0.17 eV at +1, 0.22 eV at 0, 0.31 eV at −1, 0.11 eV at −2 and 0.13 eV at −3.", "The following capture's numbers are only for information, and aren't settled, since one of its two states isn't counted as stable. At a charge of +2 the defect can capture a hole from the valence-band top, which frees 4.31 eV. The atoms then move, by 1.7 amu^½ Å in mass-weighted distance, and give 0.48 eV to phonons, so the emission peaks at 3.83 eV. Of that relaxation, 0.22 eV is the correction for the cell's size, mostly for the ions' polarisation beyond it. The motion and its forces are only those within the cell. By the forces that set off that motion, the phonons' mean energy is 75 meV, and so the Huang–Rhys factor is 6.4. That makes the band 0.45 eV wide at half its height in the cold, and 0.47 eV at 300 K. The two states' parabolas cross 7.6 eV up, which is the classical barrier to capture without light. Any error in HSE06's gap passes into these energies. This capture is at the level (+3/+2), 4.31 eV above the valence-band top and 0.82 eV below the conduction-band bottom. That isn't among the levels above, since the state at a charge of +2 misses being stable by 0.01 eV where it comes nearest. In that state, with one unpaired electron and 51% of the atoms' spin on two Nb, it has 3 O at 1.87 Å, and one Li atom has moved 3.1 Å away from it.", "At a charge of +5 the correction for the cell's size is 0.6 eV. It takes the charge as a point, and hasn't been tested here at so high a charge, so what rests on that state is less sure than usual.", "In such a compound of Nb, HSE06's gap may be too wide as well as too narrow, and the levels' depths err with it.", "At a charge of +5 and +3 it has in effect taken one Li's site in the first supercell, so the atom without a site is the host's."], "on DD-RSH-CAM": ["Our DFT code then relaxed the perfect cell and ten of the defect's structures in DD-RSH-CAM, on the same lattice. The perfect cell's atoms moved by up to 0.08 Å, which gained 1.75 eV, and the defect's structures were given the same moves beforehand. The valence-band top and the gap of 6.19 eV are DD-RSH-CAM's by our DFT code for the crystal's own cell, whose atoms were relaxed likewise, but on a k-mesh and with its symmetry kept. That widened the gap by 0.16 eV. DD-RSH-CAM's share of exact exchange falls from 100% at short range to 20% at long range, which is the inverse of the crystal's electronic permittivity, and is half way between at 0.3 Å. Where a band edge is made of d levels whose shell isn't full, DD-RSH-CAM's gap can be far too wide: by 1 to 3 eV in the monoxides from MnO to NiO (Liu et al., 2020, J. Phys.: Condens. Matter 32, 015502). In our tests it is 0.7 eV too wide in TiO₂, whose shell is empty, and in LiCoO₂, whose cobalt has no moment, it is 6.5 eV where HSE06 gives 4.2.", "At each structure's end our DFT code searched for a lower electronic state, with the net spin free. The atoms were held in that search, so it can miss a state that is lower only once they have moved. For the states that count it found none more than 0.03 eV lower.", "Last, this hybrid relaxed the defect straight from each supplied structure. At −2 and −3 that gave the state that counts, whose gain on relaxing is from there.", "With r²SCAN, VASP also relaxed the states that are stable or nearly so in a larger supercell, of 190 atoms whose images lie 13.7 Å apart, and corrected them likewise. That changed their energies by +0.09 eV at +5, +0.11 eV at +4, +0.04 eV at +3, +0.04 eV at +2, −0.09 eV at +1, −0.16 eV at −1 and −0.07 eV at −3. DD-RSH-CAM wasn't run in that cell, and its energies at those charges are given the same changes. Any other charge takes the change of the nearest one that was repeated without a trapped carrier. Where its own electron is spread and not trapped, that state takes the change of the one without it. But the hybrid's state takes −0.09 eV at −2 instead, which is r²SCAN's change for another of its structures or spins.", "As the Fermi level rises through the gap, the defect's charge goes from +5 to +3, then +2, then −1, then −3. (+5/+3) lies 3.76 eV above the valence-band top and 2.44 eV below the conduction-band bottom. It takes more than one electron at once (negative U), and there the charge +4 lies 1.03 eV higher. (+3/+2) lies 5.00 eV above the valence-band top and 1.20 eV below the conduction-band bottom. (+2/−1) lies 5.07 eV above the valence-band top and 1.13 eV below the conduction-band bottom. It takes more than one electron at once (negative U), and there the charge +1 lies 0.67 eV higher and 0 lies 0.59 eV higher. (−1/−3) lies 5.41 eV above the valence-band top and 0.78 eV below the conduction-band bottom. It takes more than one electron at once, but there the charge −2 lies 0.08 eV higher, so near that a negative U isn't shown.", "Counting from the valence-band top, the study from r²SCAN's energies, in HSE06's gap of 5.0 eV, has (+5/+3) at 3.08 eV; (+3/−1) unsettled at 4.16 eV; (−1/−3) unsettled at 4.35 eV. That puts (+5/+3) 1.95 eV below HSE06's conduction-band bottom.", "At a charge of −3, it has 2 Li at 2.30 to 2.63 Å, 4 Nb at 2.47 to 2.71 Å and 4 O at 2.47 to 2.75 Å, and one O atom has moved 1.3 Å away from it. At a charge of −1, it has 2 O at 1.88 to 2.26 Å, and one O atom has moved 1.1 Å away from it. At a charge of +2, with one unpaired electron and 66% of the atoms' spin on one Nb, it has 3 O at 1.81 to 1.85 Å, and one Li atom has moved 3.1 Å away from it. At a charge of +3, it has 3 O at 1.81 to 1.85 Å, and one Li atom has moved 3.2 Å away from it. At a charge of +5, it has 6 O at 1.80 to 1.89 Å, and one Li atom has moved 3.1 Å away from it.", "At a charge of +1 it can rearrange, but the best such structure that was found misses being stable by 0.67 eV where it comes nearest: it has 2 O at 1.78 to 1.82 Å, and one Li atom has moved 0.8 Å away from it.", "The defect's own relaxation in DD-RSH-CAM gained 0.34 eV at +5, 0.22 eV at +4, 0.32 eV at +3, 0.41 eV at +2, 0.34 eV at +1, 0.43 eV at 0, 0.49 eV at −1, 0.25 eV at −2 and 0.30 eV at −3.", "At a charge of +2 the defect can capture a hole from the valence-band top, which frees 5.00 eV. The atoms then move, by 1.3 amu^½ Å in mass-weighted distance, and give 0.78 eV to phonons, so the emission peaks at 4.22 eV. Of that relaxation, 0.26 eV is the correction for the cell's size, mostly for the ions' polarisation beyond it. The motion and its forces are only those within the cell. By the forces that set off that motion, the phonons' mean energy is 100 meV, and so the Huang–Rhys factor is 7.8. That makes the band 0.66 eV wide at half its height in the cold, and 0.67 eV at 300 K. The two states' parabolas cross 5.7 eV up, which is the classical barrier to capture without light. Any error in DD-RSH-CAM's gap passes into these energies. Stiff modes rule the phonons' mean energy, so the Huang–Rhys factor is a lower bound. This hybrid's light, as it's calculated here, wasn't checked against measurement.", "At a charge of +5 the correction for the cell's size is 0.5 eV. It takes the charge as a point, and hasn't been tested here at so high a charge, so what rests on that state is less sure than usual.", "At a charge of +5, +3 and +2 it has in effect taken one Li's site in the first supercell, so the atom without a site is the host's."]}, "run_times": ["HSE06 single point, with a search for lower states, in our DFT code, 2 runs (80 to 81 atoms): 223 to 359 s each on 8 vCPUs (AMD EPYC, Intel Xeon).", "HSE06 relaxation, with a search for lower states, in our DFT code, 9 runs (80 to 81 atoms): 281 to 2,695 s each on 8 vCPUs (AMD EPYC, Intel Xeon).", "HSE06 band edges of the host in our DFT code (10 atoms): 14 s on 16 vCPUs (AMD EPYC).", "HSE06 relaxation of the host's own cell in our DFT code (10 atoms): 31 s on 8 vCPUs (AMD EPYC).", "HSE06 band edges of the host in our DFT code (10 atoms): 104 s on 8 vCPUs (Intel Xeon).", "DD-RSH-CAM single point, with a search for lower states, in our DFT code, 2 runs (80 to 81 atoms): 369 to 384 s each on 8 vCPUs (AMD EPYC, Intel Xeon).", "DD-RSH-CAM relaxation, with a search for lower states, in our DFT code, 10 runs (80 to 81 atoms): 386 to 4,954 s each on 8 vCPUs (AMD EPYC, Intel Xeon).", "DD-RSH-CAM band edges of the host in our DFT code (10 atoms): 30 s on 16 vCPUs (AMD EPYC).", "DD-RSH-CAM relaxation of the host's own cell in our DFT code (10 atoms): 57 s on 8 vCPUs (AMD EPYC).", "DD-RSH-CAM band edges of the host in our DFT code (10 atoms): 84 s on 8 vCPUs (Intel Xeon).", "HSE06 relaxation, with a search for lower states, in our DFT code, 2 runs (81 atoms): 19 to 32 s each on one H100.", "DD-RSH-CAM relaxation, with a search for lower states, in our DFT code, 2 runs (81 atoms): 33 to 47 s each on one H100.", "HSE06 single point of a reference in our DFT code (2 atoms): 57 s on 8 vCPUs (AMD EPYC).", "r²SCAN single point, with a search for lower states, in our DFT code, 5 runs (80 to 81 atoms): 29 to 79 s each on 8 vCPUs (AMD EPYC, AMD EPYC 9755, Intel Xeon).", "r²SCAN single point of a reference in our DFT code (2 atoms): 6 s on 8 vCPUs (AMD EPYC)."]}